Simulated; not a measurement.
{"formula": "C10H12Cl2CuN4O2", "space_group": "P-1", "property": "band gap and magnetic moments under pressure", "method": {"name": "r²SCAN+rVV10, from cells of slightly less and more volume with the shape and atoms relaxed, at 0 K", "program": "dft", "known_error": "In our tests of r²SCAN on nine mostly stiff crystals without moments, the gap's dE/d ln V was on average 1.0 eV from the measured one and its dE/dP 7 meV per GPa, though a soft crystal's error per GPa can be many times that, and those tests say nothing of a magnet's slopes."}, "notes": ["Its molecules, chains or layers are only weakly bound to one another, so the modulus, and any slope per GPa, is rough.", "The remaining notes are on the crystal's structure and ground state.", "r²SCAN binds monovalent Cu in halides too weakly against divalent Cu and the metal, by 0.3 to 0.5 eV for each Cu atom in our tests against measurement. So it makes the real CuCl, CuBr and CuI unstable, and halides with less Cu too stable.", "Without a U, the gap in r²SCAN+rVV10 of a compound with moments on an open d shell can be several times too narrow.", "r²SCAN+rVV10 can choose the wrong magnetic order, or give one to a crystal that really has none."], "caution": "Some of these results are doubtful; see the notes after them.", "values": {"gap_slope_with_pressure_meV_per_GPa": -19.5, "gap_slope_with_log_volume_eV": 0.29, "least_direct_gap_slope_with_log_volume_eV": 0.29, "log_moment_slope_with_log_volume": null, "hydrostatic_bulk_modulus_GPa": 14.9}, "structure": {"cell": {"a": 3.72, "b": 7.256, "c": 11.428, "alpha": 89.6, "beta": 88.26, "gamma": 82.18}, "sites": [["Cu", "1a", 0, 0, 0], ["C", "2i", 0.0173, 0.4428, 0.7569], ["C", "2i", 0.0454, 0.3368, 0.858], ["C", "2i", 0.1332, 0.9065, 0.2427], ["C", "2i", 0.1689, 0.7931, 0.3428], ["C", "2i", 0.3068, 0.7582, 0.5427], ["O", "2i", 0.2868, 0.869, 0.4378], ["N", "2i", 0.0296, 0.8392, 0.1436], ["N", "2i", 0.0907, 0.6205, 0.3441], ["H", "2i", 0.0849, 0.5835, 0.7587], ["H", "2i", 0.0462, 0.7114, 0.5631], ["H", "2i", 0.1339, 0.3881, 0.9393], ["H", "2i", 0.1934, 0.0482, 0.2427], ["H", "2i", 0.3796, 0.8496, 0.6104], ["H", "2i", 0.4864, 0.3627, 0.4677], ["Cl", "2i", 0.4278, 0.7899, 0.9083]], "relaxed_in": "r²SCAN+rVV10", "starting_structure": "a measured one from the Crystallography Open Database"}, "ground_state": {"method": "r²SCAN+rVV10", "program": "dft", "energy_above_hull_meV_per_atom": 283, "band_gap_eV": 1.48, "magnetic_order": "antiferromagnetic"}, "notes_on_the_results": {"notes": ["With 2% less and more volume (steps of 0.02 in ln V), and the shape and atoms relaxed, in the same magnetic order, the pressure changes by +0.32 and −0.27 GPa, which is a bulk modulus of 14.9 GPa. Each 1% of volume changes a by 0.44%, b by 0.39% and c by 0.16%, and the angles too.", "The r²SCAN+rVV10 gap changes by −6 meV when squeezed and by +5 meV when stretched, so dE/d ln V is 0.29 eV and dE/dP is −19.5 meV per GPa.", "The least direct gap changes by −6 meV when squeezed and by +5 meV when stretched, so its dE/d ln V is 0.29 eV and its dE/dP is −19.7 meV per GPa.", "The moments are too weak for a slope, at 0.038 μB per atom. From the squeezed cell to the stretched one, the integral of the spin density's size is 0.038, 0.038 and 0.038 μB per atom.", "A slope of under 1 eV in the volume is within the method's error, so even its sign is unsure.", "The remaining notes are on the crystal's structure and ground state.", "Its volume ends 5% smaller than in the measured structure from which it began. The calculation leaves out thermal and zero-point expansion."]}, "run_times": {"this_property": ["r²SCAN+rVV10 relaxation in a fixed cell, 11 runs (62 atoms, 64 k-points, spin-polarised): from 53 s (4 steps) to 5.3 min (10 steps) on 16 vCPUs, summing to 27 min.", "r²SCAN+rVV10 single point with band energies, 3 runs (62 atoms, 64 k-points, bands at 49 k-points, spin-polarised): 36 s to 1.8 min each on 16 vCPUs, summing to 3.0 min.", "Together these used 7.9 vCPU-hours."]}}